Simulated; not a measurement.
{"formula": "Mg3Fe2O5", "space_group": "P-1", "property": "relaxed structure and formation energy", "method": {"name": "r²SCAN+U (U = 2.5 eV on Fe)", "program": "dft", "known_error": "On oxides and halides with a U in our tests, it missed measured formation enthalpies by 0.03 eV per atom and volumes by 1% on average. Its competing phases and elements may have used any of our builds. Put on one zero, their energies agreed within 0.13 meV per atom in nine of ten, but about one magnetic run in fifty ended in another state."}, "notes": ["The hull is built from a list of measured and predicted phases of these elements, in the same method. Most of those were relaxed by a learned potential and then loosely by DFT, which in a few left the potential's cell as it was.", "The energies of the metals with a U, and of O₂, F₂ and Cl₂, each have a shift that is fitted to measured formation enthalpies.", "A label such as Mg1 counts that element's sites, in the structure's order.", "The crystal's structure is within 0.1 Å of space group C2/m.", "The formation energy is relative to hcp Mg, Fe's fitted energy and O₂'s fitted energy.", "Its gap is called direct or indirect in the zone of the magnetic cell, which is twice as large as the crystal's primitive cell and folds its bands.", "In our tests on oxides, the gap in r²SCAN with a U missed measured ones by 0.5 eV on average, and was about as often too wide as too narrow.", "r²SCAN+U can choose the wrong magnetic order, or give one to a crystal that really has none."], "caution": "Some of these results are doubtful; see the notes after them.", "values": {"formation_energy_eV_per_atom": -2.391, "energy_above_hull_meV_per_atom": 16, "band_gap_eV": 2.62, "gap_is_direct": false, "least_direct_gap_eV": 2.65, "density_g_per_cm3": 4.54, "volume_Å3_per_atom": 9.68, "magnetic_order": "antiferromagnetic", "kind_of_order_is_decided_in_this_method": true, "net_moment_μB_per_formula_unit": 0.0, "dimensions_of_bonding": 3, "is_polar": false, "nearest_neighbours_Å": {"Mg–O": 2.08, "Fe–O": 2.1}, "neighbours": {"Mg1": "6 O (2 at 2.08, 2 at 2.10 and 2 at 2.15 Å) [MgO₆ octahedron]", "Mg2": "6 O at 2.10 to 2.13 Å [MgO₆ octahedron]", "Fe": "6 O at 2.10 to 2.23 Å [FeO₆ octahedron, angles 88 to 94°]", "O1": "4 Mg (2 at 2.10 and 2 at 2.13 Å) and 2 Fe at 2.15 Å", "O2": "3 Fe (2 at 2.10 and 1 at 2.23 Å) and 3 Mg (1 at 2.12, 1 at 2.13 and 1 at 2.15 Å)", "O3": "4 Mg (1 at 2.08, 2 at 2.10 and 1 at 2.11 Å) and 2 Fe at 2.15 and 2.22 Å"}, "shortest_distances_of_other_pairs_Å": {"Mg–Fe": 2.96, "Fe–Fe": 2.98, "Mg–Mg": 2.98}, "lowest_mixture_of_other_formulas": [{"formula": "MgO", "space_group": "Fm-3m", "share_of_atoms": 0.467, "formation_energy_eV_per_atom": -3.047, "structure_is_from": "the Materials Project"}, {"formula": "MgFe2O4", "space_group": "P4_122", "share_of_atoms": 0.467, "formation_energy_eV_per_atom": -2.111, "structure_is_from": "the Materials Project"}, {"formula": "Fe", "share_of_atoms": 0.067}], "energy_above_that_mixture_meV_per_atom": 16}, "structure": {"cell": {"a": 4.204, "b": 5.233, "c": 5.254, "alpha": 80.08, "beta": 65.77, "gamma": 66.64}, "sites": [["Mg", "1a", 0, 0, 0], ["Mg", "2i", 0.2025, 0.3952, 0.1967], ["Fe", "2i", 0.4016, 0.7956, 0.4025], ["O", "1d", 0.5, 0, 0], ["O", "2i", 0.0914, 0.2129, 0.6031], ["O", "2i", 0.2897, 0.6112, 0.8141]], "relaxed_in": "r²SCAN+U (U = 2.5 eV on Fe)", "before_relaxation": {"source": "a calculated one from the Materials Project", "space_group": "P-1", "cell": {"a": 4.215, "b": 5.108, "c": 5.139, "alpha": 81.39, "beta": 67.02, "gamma": 68.15}, "sites": [["Mg", "1a", 0, 0, 0], ["Mg", "2i", 0.2039, 0.401, 0.197], ["Fe", "2i", 0.4172, 0.8244, 0.4172], ["O", "1d", 0.5, 0, 0], ["O", "2i", 0.0664, 0.2153, 0.6071], ["O", "2i", 0.2899, 0.6073, 0.8061]]}}, "notes_on_the_results": {"notes": ["DFT reaches this structure both by itself and after a learned potential has taken the relaxation's first steps. No distortion of lower symmetry was looked for, except any that an order of spins or orbitals brings, so the crystal may be unstable against one.", "Through its 6 O, each Mg shares edges with 6 Mg and 6 Fe, and corners with 4 Mg (Mg–O–Mg 176 to 180°) and 2 Fe. Through its 6 O, Fe shares edges with 9 Mg and 3 Fe, and corners with 3 Mg and 3 Fe (Fe–O–Fe 177 to 180°).", "Learned potentials relaxed some other structures of this formula and put them higher, and DFT didn't calculate them, so one may still be lower.", "The lowest calculated mixture of competing phases rests on the fitted energy of Fe, with which that metal's compounds are usually off by 0.1 eV for each of its atoms, and seldom by over 0.3. Alloys and other metal-rich compounds of Fe are left out in r²SCAN+U, and one of them might lower the mixture.", "Occupations of the d shells' natural orbitals, out of 1 for each spin, with U = 2.5 eV on Fe: Fe, majority 1.00 × 4, 0.99 and minority 0.98, 0.14, 0.10, 0.05, 0.04.", "The electrons with a U may settle in several states, and this is the lowest that a search found in this cell."]}, "run_times": {"relaxation_and_ground_state": ["The learned potential PET-OMat, first guess at the structure, which DFT may not use (10 atoms): 8 s on 4 vCPUs (AMD EPYC).", "r²SCAN+U single point, 16 runs: from 8 s (10 atoms, 80 k-points, light settings) to 42 s (10 atoms, 120 k-points, spin-polarised) on 4 vCPUs (AMD EPYC), summing to 5.4 min.", "r²SCAN+U single point, 16 runs (spin-polarised): from 7 s (20 atoms, 40 k-points, light settings) to 39 s (20 atoms, 320 k-points) on 16 vCPUs (AMD EPYC), summing to 2.8 min.", "r²SCAN+U search for the lowest filling of the orbitals, 4 runs (spin-polarised, light settings): from 15 s (20 atoms, 18 k-points) to 92 s (10 atoms, 36 k-points) on 4 vCPUs (AMD EPYC), summing to 3.4 min.", "r²SCAN+U relaxation, 9 runs (spin-polarised): from 11 s (10 atoms, 80 k-points, 2 steps) to 1.7 min (40 atoms, 160 k-points, 2 steps) on 16 vCPUs (AMD EPYC), summing to 5.3 min.", "r²SCAN+U single point with band energies, 2 runs (20 atoms, 320 k-points, spin-polarised): 34 s (bands at 60 k-points) and 46 s (bands at 185 k-points) on 16 vCPUs (AMD EPYC).", "Together these used 3.1 vCPU-hours."]}}